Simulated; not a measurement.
{"formula": "La3AgSnS7", "space_group": "P6_3", "property": "vacancy", "of": {"defect": "La vacancy", "charge": 0}, "method": {"name": "r²SCAN supercell, relaxed in a fixed cell", "program": "dft", "known_error": "In 25 pure metals the vacancy's energy was 0.3 eV from the measured one on average and up to 1.1 eV off, and five vacancies other than O's in compounds with a gap were 0.2 to 1.1 eV too low; no alloy or metallic compound was checked, and of magnetic compounds only two oxides, whose O vacancies were 0.3 and 0.9 eV too high."}, "notes": ["It is in a supercell of 72 atoms that repeats every 10.5 Å.", "In the compound the chemical potential of La is at most its element's, and wherever it is lower, the vacancy costs less by as much.", "Only the neutral defect was calculated, though in a crystal with a gap a charged one may cost less.", "The values leave out spin–orbit coupling.", "The remaining notes are on the crystal's structure and ground state.", "r²SCAN puts Cu's and Ag's filled d levels too high, so such a compound's gap is typically 0.6 to 1.1 eV too narrow, and can close."], "structure": {"cell": {"a": 10.486, "c": 6.049}, "sites": [["Ag", "2a", 0, 0, 0], ["La", "6c", 0.1311, 0.359, 0.0654], ["Sn", "2b", "1/3", "2/3", 0.6435], ["S", "2b", "1/3", "2/3", 0.2541], ["S", "6c", 0.0953, 0.5788, 0.8108], ["S", "6c", 0.1003, 0.2664, 0.5392]], "relaxed_in": "r²SCAN", "starting_structure": "a calculated one from the Materials Project"}, "values": {"formation_energy_with_its_atom_put_in_its_element_eV": 9.45, "the_same_with_no_atom_moved_eV": 10.61, "element_as": "double hcp La (space group P6_3/mmc)", "change_of_net_moment_muB": null}, "ground_state": {"method": "r²SCAN", "program": "dft", "energy_above_hull_meV_per_atom": 0, "magnetic_order": "none"}, "notes_on_the_results": {"notes": ["Relaxing moves the nearest atoms: 8 S by between 1.05 Å inwards and 0.69 Å outwards; 1 Ag by 0.42 Å inwards. That counts only the distance from the site, and the whole move is up to 1.86 Å. The distances that shorten by 0.4 Å or more, to under 3.6 Å, are 1 S–S from 3.69 to 2.10 Å, 2 La–S from 4.45 to 3.41 Å and 1 S–S from 3.92 to 3.37 Å.", "It has a moment of 0.77 μB. This cell's electrons don't divide between the spins in whole numbers, as a lone defect's would, so its moment is unsure. The crystal's gap in r²SCAN is 2.40 eV, and the vacancy leaves 2.0 empty states in it, about 2.1 eV above the valence band, and 1.0 empty states about 0.1 eV above the valence band. Further empty levels lie down to about 0.1 eV under the conduction band.", "A learned potential (PET-OMat) gave DFT its first guess. It also pushed the atoms around this vacancy to look for other minima, and the lowest that it reached in that way led DFT to the form that counts. Such a search can miss a still lower one. Eight further starting structures for DFT had a new bond between two of the vacancy's anions, or one anion moved into the empty site. Those gave no clearly lower form. Also relaxed: the same site from a starting structure with bonded anions, 0.07 eV higher (its largest move is S's 1.09 Å and its shortest new contact is S–S at 2.10 Å); the same site from a starting structure with bonded anions, 0.09 eV higher (its largest move is S's 1.34 Å and its shortest new contact is S–S at 2.10 Å); the same site from a starting structure with bonded anions, 0.32 eV higher (its largest move is S's 1.43 Å and its shortest new contact is S–S at 2.10 Å); the same site from a starting structure with bonded anions, 0.44 eV higher; the same site from a starting structure with an anion in the empty site, 0.49 eV higher; the same site from its first guess, 0.51 eV higher; the same site from a starting structure with an anion in the empty site, 0.62 eV higher; the same site from a starting structure with an anion in the empty site, 0.67 eV higher; the same site from a starting structure with an anion in the empty site, 0.79 eV higher."]}, "run_times": {"this_property": ["The learned potential PET-OMat, relaxations of a supercell with a vacancy (71 atoms, 1 defect position): 44 s on 16 vCPUs (AMD EPYC).", "r²SCAN relaxation in a fixed cell, 22 runs (4 k-points): from 30 s (71 atoms, 7 steps) to 89 s (71 atoms, spin-polarised, 7 steps) on 16 vCPUs (AMD EPYC), summing to 23 min.", "r²SCAN single point, 26 runs (71 atoms, spin-polarised): from 27 s (4 k-points) to 1.9 min (18 k-points) on 16 vCPUs (AMD EPYC), summing to 20 min.", "r²SCAN single point, 2 runs (24 atoms): 16 s (12 k-points) and 36 s (54 k-points) on 4 vCPUs (AMD EPYC).", "Together these used 12 vCPU-hours.", "Its runs, timed or not, include those on the perfect crystal, but not any shared ones behind its element's energy."]}}